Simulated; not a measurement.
{"formula": "Co6CuP4", "space_group": "P-6m2", "property": "altermagnetism and spin splitting", "method": {"name": "r²SCAN", "program": "dft", "known_error": "Its classing of a given order agreed with a second analysis for all 137 antiferromagnets in our tests, so it is as sure as the calculated order and structure."}, "notes": ["The remaining notes are on the crystal's structure and ground state.", "r²SCAN puts the magnetic metals Cr, Fe and Co too low in energy beside many of their compounds, so one that has been made can seem unstable, most of all where that element is among its competing phases.", "r²SCAN can give a metal moments that are too large, or that the real one lacks, and can choose the wrong order."], "structure": {"cell": {"a": 6.521, "c": 3.248}, "sites": [["Co", "3j", 0.536, 0.464, 0], ["Co", "3k", 0.1961, 0.8039, 0.5], ["Cu", "1a", 0, 0, 0], ["P", "1c", "1/3", "2/3", 0], ["P", "3k", 0.8175, 0.1825, 0.5]], "relaxed_in": "r²SCAN", "starting_structure": "a calculated one, made by putting other elements into a structure from the Materials Project or the Crystallography Open Database and relaxing it with the learned potential PET-OMat"}, "values": {"is_altermagnet": false, "largest_spin_moment_within_a_sphere_μB": 0.57}, "ground_state": {"method": "r²SCAN", "program": "dft", "energy_above_hull_meV_per_atom": 19, "magnetic_order": "antiferromagnetic"}, "notes_on_the_results": {"notes": ["In the calculated order, spins are parallel out to 2.56 Å, and opposed in all of the Co1–Co1 pairs at 3.25 Å and in 2/3 at 3.97 Å. An element's sites are numbered as they come in the structure. The real crystal's pattern can be another.", "It isn't an altermagnet, since a translation takes one spin's atoms to the other's, which makes the two spins' bands the same at every k-point. None of the orders that were searched is one."]}}